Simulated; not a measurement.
{"formula": "Li5AgCl6", "space_group": "C2/m", "property": "orbital make-up of the electronic states", "method": {"name": "r²SCAN, with Löwdin's projections of the states", "program": "our DFT code", "known_error": "In our tests on 61 crystals, our DFT code and VASP agreed within 0.05 eV on a centre and 1 point on a share nine times in ten, but another choice of orbitals often changes a share by 10 to 60% of itself, and typically moves a centre by 0.1 eV, or by 0.3 for an early metal's d and 0.7 for a metal's p."}, "notes": ["Our DFT code projects the states on free atoms' orbitals, made orthogonal by Löwdin's method, and our own script averages over energy, so counts and shares are approximate.", "A shell's centre is the mean energy of the middle 80% of its filled states, over all its element's atoms, and its marks are the means around their 10% and 90% points. Its count includes its share of the bonds, so a formally empty shell has one too.", "Energies are from the valence-band top, and states are counted down to −12 eV, or −17 for Cl 3p. A shell may have gaps between its marks, so its centre is a mean and needn't be a level. Weight in a distant band can pull a mark far out, and the centre too.", "The shares of the highest filled and the lowest empty state are means over any states that are degenerate with them. Those within 0.3 eV can differ, since a flatter band nearby can outweigh that state.", "The remaining notes are on the crystal's structure and ground state.", "r²SCAN puts Cu's and Ag's filled d levels too high, so such a compound's gap is typically 1 to 2 eV too narrow, and can close."], "caution": "Some of these results are doubtful; see the notes after them.", "structure": {"cell": {"a": 6.397, "b": 11.073, "c": 6.383, "beta": 109.64}, "sites": [["Li", "2a", 0, 0, 0], ["Li", "4g", 0, 0.3348, 0], ["Li", "4h", 0, 0.1684, 0.5], ["Ag", "2d", 0, 0.5, 0.5], ["Cl", "4i", 0.2393, 0, 0.7639], ["Cl", "8j", 0.2395, 0.1745, 0.2453]], "relaxed_in": "r²SCAN", "starting_structure": "a calculated one from the Alexandria database"}, "values": {"filled_shells": {"Ag 4d": {"electrons_per_atom": 9.9, "centre_eV": -1.68, "lower_mark_eV": -3.5, "upper_mark_eV": -0.3}, "Cl 3p": {"electrons_per_atom": 5.7, "centre_eV": -2.71, "lower_mark_eV": -4.0, "upper_mark_eV": -1.3}}, "shares_within_0.3_eV_of_the_valence_band_top_percent": {"Ag 4d": 52, "Cl 3p": 46, "the rest": 2}, "shares_within_0.3_eV_of_the_conduction_band_bottom_percent": {"Cl 3p": 9, "the rest": 91}, "shares_of_the_highest_filled_state_percent": {"Cl 3p": 52, "Ag 4d": 47, "the rest": 1}, "shares_of_the_lowest_empty_state_percent": {"Cl 3p": 6, "the rest": 94}}, "ground_state": {"method": "r²SCAN", "program": "our DFT code", "energy_above_hull_meV_per_atom": 15, "magnetic_order": "none"}, "notes_on_the_results": {"notes": ["The rest of the states lies in shells that aren't named, such as most elements' outer s, or in no orbital, as between the atoms. At the conduction-band bottom it is so large that the named shells are a poor description. Most metals' empty p shells aren't projected on, so their neighbours' counts and shares take in part of that weight."]}, "run_times": {"this_property": ["Our DFT code, r²SCAN single point with density of states (12 atoms, 100 k-points, 1,089-point k-mesh for the density of states): 29 s on 16 vCPUs (Intel Xeon)."]}}